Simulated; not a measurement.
{"formula": "ZnCrPa2O8", "space_group": "C2/m", "property": "orbital make-up of the electronic states", "method": {"name": "r²SCAN, with Löwdin's projections of the states", "program": "our DFT code", "known_error": "In our tests on 61 crystals, our DFT code and VASP agreed within 0.05 eV on a centre and 1 point on a share nine times in ten, but another choice of orbitals often changes a share by 10 to 60% of itself, and typically moves a centre by 0.1 eV, or by 0.3 for an early metal's d and 0.7 for a metal's p."}, "notes": ["Our DFT code projects the states on free atoms' orbitals, made orthogonal by Löwdin's method, and our own script averages over energy, so counts and shares are approximate.", "A shell's centre is the mean energy of the middle 80% of its filled states, over all its element's atoms, and its marks are the means around their 10% and 90% points. Its count includes its share of the bonds, so a formally empty shell has one too.", "What a shell has below the lowest energy that is counted, as in the 2s bands of N, O and F, is left out, so its count can be short.", "In our tests against measurement (in arXiv:1505.05245 and arXiv:2007.11150), r²SCAN put the d states of Zn and Cd 1.6 to 3.2 eV too high.", "Energies are from the valence-band top, and states are counted down to −12 eV, or −17 for Zn 3d. A shell may have gaps between its marks, so its centre is a mean and needn't be a level. Weight in a distant band can pull a mark far out, and the centre too.", "In reality the 5f states of Pa are much changed by spin–orbit coupling and by correlation, which are left out, so their figures are only a rough guide.", "The shares of the highest filled and the lowest empty state are means over any states that are degenerate with them. Those within 0.3 eV can differ, since a flatter band nearby can outweigh that state.", "The rest of the states lies in shells that aren't named, such as most elements' outer s, or in no orbital, as between the atoms. Most metals' empty p shells aren't projected on, so their neighbours' counts and shares take in part of that weight.", "The d shell of Pa is wide enough to take in part of the neighbours' states, so its weight in the filled states can be too high.", "The remaining notes are on the crystal's structure and ground state.", "Few compounds of Pa have been made, so a missing competing phase is likelier than usual.", "r²SCAN can choose the wrong magnetic order, or give one to a crystal that really has none."], "caution": "The crystal's structure or ground state is in some doubt; see the notes after the results.", "values": {"filled_shells": {"Zn 3d": {"electrons_per_atom": 9.9, "centre_eV": -5.36, "lower_mark_eV": -6.0, "upper_mark_eV": -3.4}, "Cr 3d": {"electrons_per_atom": 3.9, "centre_eV": -2.82, "lower_mark_eV": -5.1, "upper_mark_eV": -0.1}, "Pa 6d": {"electrons_per_atom": 1.6, "centre_eV": -3.87, "lower_mark_eV": -5.6, "upper_mark_eV": -1.7}, "Pa 5f": {"electrons_per_atom": 1.5, "centre_eV": -2.43, "lower_mark_eV": -4.4, "upper_mark_eV": -0.9}, "O 2p": {"electrons_per_atom": 4.7, "centre_eV": -2.84, "lower_mark_eV": -5.1, "upper_mark_eV": -1.0}}, "shares_within_0.3_eV_of_the_valence_band_top_percent": {"Cr 3d": 48, "O 2p": 39, "Pa 5f": 6, "Pa 6d": 2, "Zn 3d": 1, "the rest": 4}, "shares_within_0.3_eV_of_the_conduction_band_bottom_percent": {"Cr 3d": 61, "O 2p": 29, "Pa 5f": 5, "Pa 6d": 3, "the rest": 2}, "shares_of_the_highest_filled_state_percent": {"Cr 3d": 52, "O 2p": 34, "Pa 5f": 8, "Pa 6d": 1, "the rest": 4}, "shares_of_the_lowest_empty_state_percent": {"Cr 3d": 62, "O 2p": 27, "Pa 5f": 4, "Pa 6d": 3, "the rest": 3}}, "structure": {"cell": {"a": 6.3, "b": 6.611, "c": 7.166, "beta": 91.76}, "sites": [["Zn", "2a", 0, 0, 0], ["Cr", "2c", 0, 0, 0.5], ["Pa", "4i", 0.4643, 0, 0.7486], ["O", "4i", 0.2889, 0, 0.4768], ["O", "4i", 0.2969, 0, 0.0203], ["O", "8j", 0.0314, 0.1908, 0.7123]], "relaxed_in": "r²SCAN", "starting_structure": "a calculated one from the Alexandria database"}, "ground_state": {"method": "r²SCAN", "program": "our DFT code", "energy_above_hull_meV_per_atom": 151, "magnetic_order": "antiferromagnetic"}, "notes_on_the_results": {"notes": ["The remaining notes are on the crystal's structure and ground state.", "Without a U, the gap in r²SCAN of a compound with moments on an open d shell can be several times too narrow."]}, "run_times": {"this_property": ["Our DFT code, r²SCAN single point with density of states (24 atoms, 5×5×5 k-mesh, 810-point k-mesh for the density of states, spin-polarised): 1.8 min on 16 vCPUs (Intel Xeon)."]}}